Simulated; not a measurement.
{"formula": "HoCuW2O8", "space_group": "P2/c", "property": "elastic stiffness", "method": {"name": "r²SCAN, from the stresses under strains of about 1% with the atoms relaxed, at 0 K", "program": "our DFT code", "known_error": "In our tests of r²SCAN on semiconductors and insulators without moments, the bulk modulus was typically 6% from the measured one (167 crystals), and the shear modulus 4%, mostly too high (57)."}, "notes": ["The constants are the independent ones, in Voigt's notation, with x along a and y in the plane of a and b.", "The first three moduli are a polycrystal's, as Hill's means of Reuss's and Voigt's bounds, and they give the sound speeds and the Debye temperature. The hydrostatic bulk modulus is a single crystal's, in the limit of zero pressure. The minimum conductivity is Cahill's estimate of what vibrations alone would carry in the same solid fully disordered, at high temperature, and isn't the crystal's.", "An elastically stable crystal can still have unstable vibrations.", "With 4f held in the core, any softening from those electrons' order or their response to a strain is left out. In our tests on 19 such crystals of trivalent lanthanides, eight of them elements, the bulk modulus was typically 4% from the measured one.", "The values leave out spin–orbit coupling.", "The remaining notes are on the crystal's structure and ground state.", "Ho is calculated as trivalent, with its 4f electrons held in the core, so their moment and levels are left out. Its PAW file is pslibrary's, regenerated with an added f projector that was set by agreement with VASP.", "r²SCAN binds monovalent Cu in oxides too weakly against divalent Cu and the metal, by about 0.1 eV for each Cu atom in our test against measurement. So it makes Cu₂O unstable against CuO and Cu, though the real one is stable.", "r²SCAN puts Cu's and Ag's filled d levels too high, so such a compound's gap is typically 0.8 to 1.5 eV too narrow, and can close.", "The ground state's values with spin–orbit coupling are our DFT code's without it, plus the changes that VASP finds in r²SCAN, since our DFT code can't add it with our PAW files that hold 4f electrons in the core."], "caution": "Some of these results are doubtful; see the notes after them.", "values": {"bulk_modulus_GPa": 102, "shear_modulus_GPa": 35.1, "young_modulus_GPa": 94.5, "poisson_ratio": 0.34, "elastically_stable": true, "elastic_constants_GPa": {"C11": 241, "C12": 72.7, "C13": 113, "C22": 120, "C23": 74.4, "C33": 215, "C44": 24.9, "C55": 33.2, "C66": 55.5, "C15": -7.6, "C25": 35.7, "C35": -0.9, "C46": 13.5}, "density_g_per_cm3": 8.31, "hydrostatic_bulk_modulus_GPa": 81.4, "bulk_modulus_bounds_GPa": [81.4, 122], "shear_modulus_bounds_GPa": [26.5, 43.8], "universal_anisotropy_index": 3.8, "bulk_over_shear_modulus": 2.89, "young_moduli_along_x_y_z_GPa": [149, 45.7, 137], "linear_compressibilities_along_x_y_z_per_TPa": [-0.07, 11.8, 0.54], "longitudinal_sound_speed_km_per_s": 4.23, "transverse_sound_speed_km_per_s": 2.06, "mean_sound_speed_km_per_s": 2.31, "debye_temperature_K": 300, "minimum_lattice_thermal_conductivity_W_per_m_K": 0.88}, "structure": {"cell": {"a": 4.988, "b": 5.839, "c": 10.834, "beta": 113.55}, "sites": [["Ho", "2e", 0, 0.1925, 0.25], ["Cu", "2f", 0.5, 0.785, 0.25], ["W", "4g", 0.235, 0.3214, 0.9836], ["O", "4g", 0.1482, 0.4175, 0.615], ["O", "4g", 0.2115, 0.1286, 0.1075], ["O", "4g", 0.2716, 0.1312, 0.861], ["O", "4g", 0.3512, 0.3861, 0.4068]], "relaxed_in": "r²SCAN", "starting_structure": "a measured one from the Crystallography Open Database"}, "ground_state": {"method": "r²SCAN", "program": "our DFT code", "energy_above_hull_meV_per_atom": 16, "magnetic_order_without_4f_moments": "none"}, "notes_on_the_results": {"notes": ["The crystal is so anisotropic that its polycrystal's moduli are only a rough guide."]}, "run_times": {"this_property": ["Our DFT code, r²SCAN relaxation in a fixed cell for the elastic constants, 9 runs (24 atoms, 72 k-points): from 22 s (4 steps) to 41 s (6 steps) on 16 vCPUs (AMD EPYC), summing to 4.5 min."]}}